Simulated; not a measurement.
{"formula": "Fr2RuF6", "space_group": "P-3m1", "property": "Mössbauer parameters", "of": {"nucleus": "99Ru"}, "method": {"name": "r²SCAN", "program": "dft", "known_error": "In our tests its isomer shifts missed 11 measured ones by 0.06 mm/s on average, of a range of 1.9."}, "notes": ["The parameters are for atoms at rest. Velocities are for the γ ray of 89.4 keV. The coupling is eQVzz, for the excited level's tabulated quadrupole moment Q of +231 mb (Stone, IAEA, INDC(NDS)-0833, 2021).", "The hyperfine field rests on the calculated magnetic order, leaves out its orbital and dipolar parts, which can be as large, and isn't given as a value. In our tests on two oxides, with parallel spins, it was 0.9 and 2.9 times the measured one.", "The isomer shift is against Ru metal, from the density at the nucleus by a straight line that is fitted to the measured shifts of 11 sites. Four of those are complex ions, which we calculated in salts of our own choice. We haven't compared this nucleus's calculated couplings with measured ones.", "The gradients are those of the magnetic state, whose order, uneven filling of the orbitals or slight distortion can give a site a gradient or an asymmetry that the structure's symmetry forbids.", "The gradient at Ru depends on how its open d shell is filled, which spin–orbit coupling, left out here, can change. In our tests on four salts of Fe with nearly degenerate d orbitals, the splittings were mostly 1.6 to 3 times too large.", "The remaining notes are on the crystal's structure and ground state.", "Rough estimates, from structures that learned potentials relaxed, put some other structures of this formula higher, and DFT didn't calculate them.", "Nearly all the compounds of Fr from which the hull is built are copies of like elements' compounds, so a missing competing phase is likelier than usual.", "The magnetic orders were compared without spin–orbit coupling, which is strong on Ru, and can change which is lowest.", "r²SCAN can choose the wrong magnetic order, or give one to a crystal that really has none."], "caution": "The crystal's structure or ground state is in some doubt; see the notes after the results.", "values": {"sites": {"Ru": {"isomer_shift_mm_per_s": -0.33, "quadrupole_coupling_mm_per_s": 1.95, "Vzz_1e21_V_per_m2": 25.1, "asymmetry": 0.09, "Vzz_axis": "at 45° to its shortest bond (to F)", "contact_hyperfine_field_T": null}}}, "structure": {"cell": {"a": 6.352, "c": 5.099}, "sites": [["Fr", "2d", "1/3", "2/3", 0.2948], ["Ru", "1a", 0, 0, 0], ["F", "6i", 0.1453, 0.8547, 0.7872]], "relaxed_in": "r²SCAN", "starting_structure": "a guess, made by putting other elements into another crystal's structure, with its cell estimated from like compounds, by learned potentials and a fit to DFT's volumes"}, "ground_state": {"method": "r²SCAN", "program": "dft", "energy_above_hull_meV_per_atom": 0, "magnetic_order": "antiferromagnetic", "kind_of_order_is_decided_in_this_method": false}, "notes_on_the_results": {"notes": ["At Ru the calculation gives a contact hyperfine field of size 41.5 T.", "By Löwdin's projections, Ru's d orbitals hold 5.86 electrons, and dxy + dx²−y² − (dxz + dyz)/2 − dz² is +0.68, with z along the axis of Vzz. These counts move charge from anions to cations, so they compare only between sites with like neighbours, and to about 0.03 electron. A positive imbalance makes Vzz more positive, but uneven p orbitals, which aren't counted, often outweigh it.", "The remaining notes are on the crystal's structure and ground state.", "The magnetic order is undecided, since the lowest states are too close to rank with confidence.", "A distortion to a lower symmetry strains the crystal by up to 0.9% and shifts atoms by up to 0.05 Å, which is averaged out in the structure that is given.", "Without a U, the gap in r²SCAN of a compound with moments on an open d shell can be several times too narrow."]}, "run_times": {"this_property": ["r²SCAN single point with electric field gradients (18 atoms, 120 k-points, spin-polarised): 13 s on 16 vCPUs (AMD EPYC).", "r²SCAN single point (18 atoms, 120 k-points, spin-polarised): 14 s on 16 vCPUs (AMD EPYC).", "Together these used 7.2 vCPU-minutes."]}}